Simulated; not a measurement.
{"formula": "Cd2ZnO3", "space_group": "Imm2", "property": "dielectric response", "method": {"name": "r²SCAN perturbation theory, at 0 K", "program": "dft", "known_error": "In our tests against measurements, in r²SCAN, electronic permittivities were typically 5% off (81 crystals)."}, "notes": ["The remaining notes are on the crystal's structure and ground state.", "The gap of an oxide of Zn, Cd, In or tetravalent Sn in r²SCAN is often half the real one."], "caution": "Some of these results are doubtful; see the notes after them.", "values": {"static_permittivity": null, "electronic_permittivity": null, "ionic_permittivity": null, "refractive_index": null, "principal_refractive_indices": null, "birefringence": null, "reflectance_below_the_gap": null, "electronic_polarisability_Å3_per_formula_unit": null, "static_permittivity_tensor": null, "electronic_permittivity_tensor": null, "born_charges_e": null, "infrared_active_frequencies_cm-1": null, "permittivity_that_each_adds": null, "other_optical_frequencies_cm-1": null, "highest_polar_longitudinal_frequency_cm-1": null}, "structure": {"cell": {"a": 3.42, "b": 10.414, "c": 4.924}, "sites": [["Cd", "4d", 0, 0.3369, 0], ["Zn", "2a", 0, 0, 0.0044], ["O", "2b", 0, 0.5, 0.7157], ["O", "4d", 0, 0.1548, 0.7773]], "relaxed_in": "r²SCAN", "starting_structure": "a calculated one from the Alexandria database"}, "ground_state": {"method": "r²SCAN", "program": "dft", "energy_above_hull_meV_per_atom": 77, "magnetic_order": "none"}, "notes_on_the_results": {"notes": ["The k-mesh may be coarse for the vibrations. It wasn't refined further, since a small error in their forces would change the static permittivity by under 4%.", "The numbers that follow are only as calculated, and are too unsure to count as results. In r²SCAN the least direct gap is only 0.23 eV, under our limit of 0.3 eV, below which the response to a field may not be converged.", "Electronic permittivity ε∞, with the ions held: 7.31 along a, 7.73 along b and 7.36 along c, with a mean of 7.47. Well below the gap and above the vibrations, the mean gives a refractive index of 2.732, and the birefringence is 0.076. The least direct gap is only 0.23 eV in r²SCAN, whose gaps are usually too narrow, so the electronic permittivity and the figures that follow from it may be too large. In our tests r²SCAN's ε∞ was 7% above measurement in GaAs, but 29% in Cu₂O, whose band edge has d states.", "Born charges in e, as means over directions: Cd +2.34, Zn +2.26, O1 −2.34, O2 −2.30. For a shift and a field along c they are +2.36, +2.22, −2.35 and −2.29.", "Static permittivity, with the ions free and the cell held: 13.0 along a, 13.1 along b and 12.5 along c, with a mean of 12.9. Of the 5.40 that the ions add to the mean permittivity, 1.85 comes from the vibration at 338 cm⁻¹ (kinetic energy 85% O), 1.70 from that at 357 cm⁻¹ (85% O) and 1.63 from that at 359 cm⁻¹ (84% O). The polar vibrations' mean frequency, weighted by what each adds and taken over inverse squares, is 346 cm⁻¹. That leaves out those under 198 cm⁻¹, which together add only 0.05.", "Optical vibrations at Γ, without the longitudinal shift, in cm⁻¹: 61, 92*, 119*, 125*, 198*, 199*, 338*, 357*, 359*, 384, 407*, 445*, 446*, 480*, 516*. Those marked * are infrared-active. The lowest optical vibration's kinetic energy is 92% Cd, and the highest one's 98% O. With the field that a long polar wave brings, the highest frequency in any direction is 520 cm⁻¹."]}, "run_times": {"this_property": ["r²SCAN DFPT Γ-point phonons, permittivity and Born charges with their ground state (6 atoms, 480 k-points, 2,592-point k-mesh for the density and further k-points of its own for the field's response): 74 s on 16 vCPUs (AMD EPYC)."]}}